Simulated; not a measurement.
{"formula": "MgTe2", "space_group": "Pa-3", "property": "refractive index and optical absorption", "method": {"name": "r²SCAN+rVV10 by independent particles, moved to HSE06's gap, without excitons, local fields, phonons or spin–orbit coupling", "program": "dft", "known_error": "In our tests on 54 crystals with direct gaps over 1.2 eV, it missed the refractive index measured below the gap by 3% on average, while Abbe numbers were about a quarter too high, and absorption near the edge was often only half the measured."}, "notes": ["If p, d or f levels of Te form a band edge, spin–orbit coupling mixes them, which can brighten a weak or forbidden transition, though not one that parity forbids.", "The onsets share the error of HSE06's gap. In our tests on 150 semiconductors to which it gave 1 to 4 eV, HSE06 missed the measured gap by 0.3 eV on average, and was up to about 1 eV too narrow in ionic ones.", "The remaining notes are on the crystal's structure and ground state.", "The gap in r²SCAN+rVV10 is typically 20 to 30% too narrow, by our tests."], "caution": "Some of these results are doubtful; see the notes after them.", "structure": {"cell": {"a": 7.044}, "sites": [["Mg", "4a", 0, 0, 0], ["Te", "8c", 0.3868, 0.3868, 0.3868]], "relaxed_in": "r²SCAN+rVV10", "starting_structure": "a measured one from the Crystallography Open Database"}, "values": {"refractive_index_at_long_wavelengths": 2.93, "electronic_permittivity": 8.6, "refractive_index_at_589_nm": 3.46, "abbe_number": null, "onset_of_direct_absorption_at_1_per_μm_eV": 2.34, "onset_above_band_gap_eV": 0.52, "onset_of_direct_absorption_at_10_per_μm_eV": 2.44, "direct_absorption_at_589_nm_per_μm": 0.01, "efficiency_of_an_ideal_solar_cell_0.5_μm_thick_by_direct_absorption_percent": 12.0}, "ground_state": {"method": "r²SCAN+rVV10", "program": "dft", "energy_above_hull_meV_per_atom": 0, "magnetic_order": "none"}, "notes_on_the_results": {"notes": ["Every transition is moved up by 0.49 eV, which makes the least direct gap 1.84 eV, as in HSE06. That is also its band gap, to within 0.02 eV.", "The transition across r²SCAN+rVV10's least direct gap, at Γ, is forbidden or nearly so: its Kane energy 2|p|²/m is under 0.01 eV. The first transition at that point whose mean Kane energy is 1 eV or more lies 0.68 eV higher.", "Direct absorption that is under 1 per μm, but can still matter in a thick piece, begins at the least direct gap of 1.84 eV.", "Up to 9 eV, the mean ε₂, smoothed, has peaks of 9.4 at 3.6 eV, 13 at 5.5 eV and 12 at 6.4 eV.", "Light of 589 nm lies above the direct gap, so the index there is the real part of a complex one, which we haven't tested and which can change fast with the wavelength. The index rises by 0.6806 from 656 to 486 nm, for an Abbe number of 3.6, which doesn't count, since the crystal absorbs at or near those wavelengths.", "Sunlight (AM1.5G) offers 19.2 mA/cm² above the band gap of 1.82 eV, of which a film 500 nm thick on a mirror, with no reflection at its front, absorbs 8.7. With only the radiative loss of a perfect absorber with that gap, a film's efficiency would be 12.0%.", "Spin–orbit coupling, which is left out, narrows the least direct gap by 0.11 eV, and may move the onsets by as much."]}, "run_times": {"this_property": ["HSE06 single point with band energies (12 atoms, 54 k-points, bands at 1 k-point): 58 s on 16 vCPUs (Intel Xeon).", "r²SCAN+rVV10 single point with independent-particle optics, 2 runs (12 atoms, 54 k-points): 23 s (1 k-point for the optics, 20 empty bands) and 2.4 min (62 empty bands) on 4 vCPUs (AMD EPYC).", "Together these used 27 vCPU-minutes."]}}